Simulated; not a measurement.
{"formula": "V2O3(SeO4)2", "space_group": "C2/c", "property": "point defect", "of": {"defect": "Cl on O's site", "site": ["O", "8f", 0.1514, 0.1157, 0.9113]}, "method": {"name": "HSE06 supercell at one k-point, with the atoms held where r²SCAN left them after a search in PBEsol, and corrected for its size", "program": "VASP 6.6.1, with our DFT code for the band gap and the permittivities, and pydefect 0.10.1 for the correction"}, "notes": ["Only the nearest neighbours are listed, so longer bonds may be left out.", "The remaining notes are on the crystal's structure and ground state.", "In our tests on thirteen oxides of pentavalent V, the gap in r²SCAN was from 13% narrower than the measured one to 30% wider, and more often wider."], "caution": "Some of these results are doubtful; see the notes after them.", "structure": {"cell": {"a": 15.398, "b": 5.567, "c": 9.815, "beta": 111.54}, "sites": [["V", "8f", 0.1214, 0.0863, 0.2933], ["Se", "8f", 0.1467, 0.3647, 0.5995], ["O", "4e", 0, 0.1123, 0.25], ["O", "8f", 0.0909, 0.4059, 0.1254], ["O", "8f", 0.0956, 0.1095, 0.6181], ["O", "8f", 0.1474, 0.3634, 0.4306], ["O", "8f", 0.1514, 0.1157, 0.9113], ["O", "8f", 0.2445, 0.151, 0.2805]], "relaxed_in": "r²SCAN", "starting_structure": "a calculated one from the Materials Project"}, "values": {"host_band_gap_eV": 3.74, "stable_charges": [1, 0, -1], "transition_levels": [{"charges": "+1/0", "above_valence_band_eV": 1.94, "below_conduction_band_eV": 1.8}, {"charges": "0/-1", "above_valence_band_eV": 3.65, "below_conduction_band_eV": 0.09}]}, "ground_state": {"method": "r²SCAN", "program": "our DFT code", "energy_above_hull_meV_per_atom": 28, "magnetic_order": "none"}, "notes_on_the_results": {"notes": ["Charges from +1 to −1 were calculated, in a supercell of 90 atoms whose images lie 9.8 Å apart. There, at one mean-value k-point, away from Γ, VASP relaxed 13 defect structures with PBEsol, and then, with r²SCAN, the best at each charge that the defect held. A relaxation stops, often at its first step in the second functional, once it is predicted to gain under 4 meV more in the first or 8 meV in the second, and that gain is counted. One that runs out of steps may have up to 50 meV left. The size correction (after Kumagai and Oba) uses a static permittivity of 7.6 to 17.9 by axis. Of three sites it is on the one that is lowest at a charge of +1, by 0.36 and 0.79 eV in PBEsol. Its other charges were started only there, and on another site its levels may differ. Of the six sites that O has, only three were calculated.", "VASP then ran HSE06 on three of the defect's structures and on the perfect cell, with the atoms held. Those are the states that were stable in r²SCAN or might become so, and the hybrid hasn't tested any other charge. The valence-band top is the perfect cell's highest level, moved by r²SCAN's step from its k-point to the true top, and the gap of 3.7 eV is HSE06's by our DFT code.", "As the Fermi level rises through the gap, the defect's charge goes from +1 to 0, then −1. (+1/0) lies 1.94 eV above the valence-band top and 1.80 eV below the conduction-band bottom. (0/−1) lies 3.65 eV above the valence-band top and 0.09 eV below the conduction-band bottom.", "Counting from the valence-band top, the study from r²SCAN's energies, in the same gap, has (+1/0) at 2.48 eV; (0/−1) at 3.05 eV.", "At a charge of +1, it has 1 V at 2.13 Å, where O had 1 V at 1.56 Å, and lies 0.3 Å off the site. At a charge of 0, with one unpaired electron and 86% of the atoms' spin on one V, it has 1 V at 2.17 Å, where O had 1 V at 1.56 Å, and lies 0.3 Å off the site. At a charge of −1, it has 1 V at 2.27 Å, where O had 1 V at 1.56 Å, and lies 0.4 Å off the site.", "At a charge of −1, HSE06 leaves a force of 1.9 eV/Å, net of any in the perfect cell, on an atom, so that state might gain up to some tenths of an eV by relaxing.", "At a charge of −1 the extra electrons spread widely from each of the search's usual starting structures that settled in PBEsol, whose conduction band lies too low. So three distorted starting structures were relaxed again at a k-point where that band lies 0.16 eV higher. The lowest structure that kept those electrons localised was relaxed in r²SCAN at the usual k-point, and kept them there too.", "The level (0/−1) lies so near the conduction-band bottom that the charge −1 may not be stable. In such a compound of V, HSE06's gap may be too wide as well as too narrow, and the levels' depths err with it."], "on_the_method": {"known_error": "Twenty donors' levels were 0.13 eV from measured ones on average, but the eight deeper than 0.1 eV were 0.3 off and the worst 1.2."}}, "run_times": {"this_property": ["Our DFT code, r²SCAN single point (30 atoms, 30 k-points): 16 s on 4 vCPUs (Intel Xeon Platinum 8488C).", "Our DFT code, HSE06 single point with band energies (30 atoms, 30 k-points, bands at 2 k-points): 4.3 min on 16 vCPUs (AMD EPYC).", "Our DFT code, r²SCAN single point with band energies (30 atoms, 60 k-points, bands at 4 k-points): 10 s on 16 vCPUs (AMD EPYC).", "Our DFT code, r²SCAN DFPT Γ-point phonons, permittivity and Born charges with their ground state (30 atoms, 36 k-points, further k-points of its own for the field's response): 6 s on one H100 GPU.", "pydefect, finite-size charge corrections, 15 runs: 2 to 4 s each on 4 vCPUs, summing to 39 s.", "Its runs, timed or not, include those on the perfect crystal, and the semilocal search for the defect's structures."]}}